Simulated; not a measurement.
{"subject": "rutile GeO₂ with H on 2.08% of the O sites (1.5×10²¹ cm⁻³)", "series": ["Dopants on 2.08% of the O sites of rutile GeO₂ (1.5×10²¹ cm⁻³)", "H on O in rutile GeO₂"], "host": {"name": "rutile GeO₂", "space_group": "P4_2/mnm", "conventional_vectors_ang": {"a": [4.412, 0.0, 0.0], "b": [0.0, 4.412, 0.0], "c": [0.0, 0.0, 2.87]}, "about": "Its lattice was relaxed beforehand in our DFT code, with r²SCAN.", "conduction_edge_at": "Γ", "valence_edge_at": "Γ"}, "cell": {"about": "One neutral dopant in a periodic cell with the undoped lattice, so the dopants form an ordered array, all of them substitutional, with no pairs, clusters or compensating defects. It doesn't show whether so much can be dissolved, or how much of it would be active in a real sample. In particular, one neutral dopant can't form a negative DX centre by taking another's electron.", "formula": "Ge24O47H", "nearest_dopants_apart_ang": 8.8, "vectors_ang": [[0.0, 8.823, 0.0], [-8.823, 0.0, 0.0], [4.412, 4.412, 8.61]]}, "structure": {"method": "r²SCAN in VASP 6.6.1 (our patched build), on a k-mesh of 3×3×3, through Γ, with our own optimiser. PBEsol first relaxed 6 starts with no symmetry in a cell of 72 atoms: the dopant on its site, with its neighbours moved out or in, with a bond broken in either of two ways, and shaken. r²SCAN then relaxed the lowest few there, each with the symmetry that it nearly had, and the best once more with no symmetry and a bond stretched. A form with less symmetry is taken only if it's lower by about 0.03 eV. In r²SCAN, a dopant whose valence differs from the replaced atom's began with a moment, and unless one is given lost it, or was lower without it. A hybrid's own relaxation, which wasn't run, might trap a carrier that this leaves free. On a k-mesh of 4×4×4, shifted off Γ, the best form's forces were large, so it was relaxed again there.", "site": "O site, beside 3 Ge", "point_group": "mm2", "keeps_the_site's_symmetry": true, "dopant's_move_ang": 0.14, "bonds_ang": ["Ge 1.821", "Ge 1.821", "Ge 2.235"], "the_replaced_atom's_bonds_ang": ["Ge 1.878", "Ge 1.878", "Ge 1.908"], "atoms_near_the_dopant_ang": ["H 0.000 0.000 0.000", "Ge 0.780 0.780 1.449", "Ge 0.780 0.780 -1.449", "Ge -1.580 -1.580 0.000", "O 1.625 1.625 0.000", "O -0.598 2.090 1.420", "O 2.090 -0.598 1.420", "O -0.598 2.090 -1.420", "O 2.090 -0.598 -1.420", "O -2.267 -0.569 1.399", "O -2.267 -0.569 -1.399", "O -0.569 -2.267 1.399", "O -0.569 -2.267 -1.399", "O -0.099 -0.099 -2.874", "O -0.098 -0.099 2.874", "O -2.809 1.627 0.000", "O 1.627 -2.809 0.000", "Ge 2.969 -1.459 0.000", "Ge -1.459 2.970 0.000", "Ge -1.439 -1.439 -2.866", "Ge -1.439 -1.439 2.866", "O 1.619 1.619 -2.874", "O 1.619 1.619 2.874", "Ge -3.663 0.769 1.432", "Ge -3.663 0.769 -1.432", "Ge 0.769 -3.663 1.432", "Ge 0.769 -3.663 -1.432", "O -2.848 -2.847 0.000", "Ge 2.963 2.963 0.000"]}, "lattice_strain": {"method": "r²SCAN in VASP 6.6.1 (our patched build): the doped cell's stress, less the undoped cell's and corrected for the plane waves' cutoff and the forces left on its atoms, over the host's stiffness. This is the strain that would free the cell, to first order, averaged over the dopant's orientations. It includes the free carriers' own effect. The bands below are at the undoped lattice, and the gap's further change is the undoped host's under this strain, in r²SCAN.", "known_error": "Against measured lattices, for 17 dopants in Si, Ge, diamond, GaAs, GaSb and two oxides, the median error in the strain over the dopants' density was 0.25 Å³, or 9%, with every sign right, which passed our check. In those oxides, Nb's in SrTiO₃ was 1% too large, and Sn's in In₂O₃ 37% too small. It has no layered host.", "mean_linear_strain_percent": 0.358, "by_axis_percent": {"across c": 0.419, "along c": 0.235}, "linear_strain_over_the_dopants'_density_ang3": 2.4, "gap's_further_change_eV": -0.137}, "bands": {"method": "Each method is a self-consistent run in VASP 6.6.1 (our patched build) on the structure above, with a Gaussian smearing of 0.08 eV and no spin–orbit coupling. Our own script unfolds its orbitals by projecting them on the host's Bloch states. A doped cell's band edge is where most of the weight of the host's edge state has gone, so the dopant's own states may lie in the gap beyond it. Where the dopant splits degenerate states, an edge or valley is the mean of those that fold onto one k-point of the cell. Changes are from the same cell with no dopant, and an edge's own shift is against the mean potential at the cores of the host's atoms beyond the dopant's neighbours. A share on an atom is that of the weight within all the atoms' spheres. Carriers count as free where over half of their orbital (or 35%, if that gives a whole number of them) lies on the host's few states nearest the edge, or nearly all on its nearest dozen, and the edge itself holds some. Two filled orbitals that share one such state evenly count as one. The plane waves reach 430 eV, with the PAW files Ge_d_GW, H_GW and O_GW. The undoped host's Fermi surface for that many carriers comes from fine k-meshes of its primitive cell, in the same method, at 0 K, and gives the rigid bands' values. The unfolded band's shift and slope at one pair of k-points then give the values with the dopant, and those with the same carriers in a uniform background in its place. Those points lie away from the array's Bragg planes, on HSE06's surface for the nearest of 0.5, 1, 2 or 3 carriers in the cell. An ordered array also slows an orbital just by mixing in the host's states that it folds nearby, as a random alloy wouldn't. So the slope is divided by that which the same mixture of up to 14 of the nearest would have in the rigid bands. The Fermi level and the edges keep the array's repulsion between those states, except among nearly level ones, whose mean is taken. The optical mass is ne²/ε₀ωp², with ωp unscreened, so a measured plasma edge lies lower by about √ε∞. It has no enhancement by phonons. None of these functionals has the carriers' dynamical screening, which narrows a real doped crystal's gap, and only the hybrid has part of their exchange. The absorption edge is the lowest vertical transition that the carriers don't block, whether or not it's allowed, with no excitons or band tails. The band that holds no carriers is taken to shift as its edge does.", "known_error": "The masses missed our check against measured plasma energies: for 10 pairs of host and dopant, HSE06's median error was 32%, and the meta-GGAs' 19 to 34%. In HSE06, Mo in In₂O₃ got no mass, and counts as a miss. P in Ge was within 1%, Sn in In₂O₃ about 10% too light, C in GaAs 45% too heavy, and Nb in SrTiO₃ 65% too light. Two labs' masses for Al in ZnO themselves differ by a factor of 1.8. The rise of the absorption edge, or of the Fermi level over the valence edge, missed our check: for 10 donors in oxides and GaN, HSE06's was always above the measured one, by a median of 0.24 eV, or 82%, and the meta-GGAs' by 0.23 to 0.29 eV. It had the right order in 39 of the 41 pairs of one lab's samples that differ by over 0.05 eV. The gap's narrowing by carriers missed our check: for Si in β-Ga₂O₃ and Zn in GaAs, HSE06 gave only about 12% of that inferred from measurements, and the meta-GGAs about 5%. Which of a dopant's carriers are bound, and its own levels, weren't checked against measurements, and one dopant in a cell can't be a mixture of charge states. Mo on 6.25% of In₂O₃'s In sites has no free electrons here in HSE06, though measured Mo-doped films have 2 to 5×10²⁰ cm⁻³. In our tests on F in ZnO and Al in Si, a cutoff of 620 eV with finer grids moved the meta-GGAs' change of gap, Fermi level and mass by at most 1%. For Al in 54 atoms of Si, a finer k-mesh moved HSE06's by 3%, 1% and under 1%. The array's shape matters. For 147 dopants in two shapes of cell, scaled to one concentration, r²SCAN's change of gap differed by a median of 0.012 eV (28% of it), and for one in ten by over 0.04 eV, or more than its own size. Between two shapes of cell, for 120 donors and acceptors in r²SCAN, the dopant's effect on the Fermi level differed by a median of 0.006 eV (2% of its depth), and for one in ten by over 0.04 eV (9%). Its effect on the mass differed by under 4% of the mass for nine in ten.", "HSE06, a screened hybrid": {"k_mesh": "2×2×2, shifted off Γ", "spin": "It was run without spin.", "outcome": "Each dopant gives 1 free electron to the host's conduction band, or 1.5×10²¹ cm⁻³.", "undoped_gap_eV": 3.72, "gap_change_eV": 0.184, "conduction_edge": {"shift_eV": 0.114, "weight_kept_percent": 95, "on_the_dopant_percent": 1.3}, "valence_edge": {"shift_eV": -0.07, "weight_kept_percent": 96, "on_the_dopant_percent": 0.0}, "free_electrons": {"with_the_dopant": {"fermi_level_above_the_conduction_edge_eV": 0.898, "fermi_level_above_the_valence_edge_eV": 4.803, "absorption_edge's_rise_eV": 1.32, "optical_mass_in_electron_masses": 0.729, "unscreened_plasma_energy_eV": 1.68}, "undoped_in_a_uniform_background": {"gap_change_eV": -0.132, "fermi_level_above_the_conduction_edge_eV": 1.353, "absorption_edge's_rise_eV": 1.459, "optical_mass_in_electron_masses": 0.455, "unscreened_plasma_energy_eV": 2.13}, "undoped_with_rigid_bands": {"fermi_level_above_the_conduction_edge_eV": 1.302, "absorption_edge's_rise_eV": 1.54, "optical_mass_in_electron_masses": 0.47, "optical_mass_by_axis": {"across c": 0.51, "along c": 0.407}, "unscreened_plasma_energy_eV": 2.09, "states_at_the_fermi_level_per_eV_cm3": 2.2e+21}}, "band_at_the_fermi_surface": {"slope_over_the_undoped_band's": 0.64, "with_only_the_seven_nearest_put_down_to_the_array": 0.6, "with_the_array's_own_slowing": 0.51, "weight_kept_percent": 57, "on_the_dopant_percent": 0.7, "mostly_in_its_shell": "p", "on_the_replaced_atom_when_undoped_percent": 0.9}, "notes": ["The dopant's effect on the Fermi level's depth is uncertain, as another method's note shows.", "The mass with the dopant is rough, and may change much with the cell, since the band keeps only 57% of its weight at the sampled k-points."]}, "r²SCAN, a meta-GGA": {"k_mesh": "4×4×4, shifted off Γ", "spin": "It was run without spin.", "outcome": "Each dopant gives 1 free electron to the host's conduction band, or 1.5×10²¹ cm⁻³.", "undoped_gap_eV": 2.453, "gap_change_eV": 0.288, "conduction_edge": {"shift_eV": 0.219, "weight_kept_percent": 94, "on_the_dopant_percent": 1.5}, "valence_edge": {"shift_eV": -0.069, "weight_kept_percent": 95, "on_the_dopant_percent": 0.0}, "free_electrons": {"with_the_dopant": {"fermi_level_above_the_conduction_edge_eV": 0.848, "fermi_level_above_the_valence_edge_eV": 3.589, "absorption_edge's_rise_eV": 1.369, "optical_mass_in_electron_masses": 0.779, "unscreened_plasma_energy_eV": 1.63}, "undoped_in_a_uniform_background": {"gap_change_eV": 0.002, "fermi_level_above_the_conduction_edge_eV": 1.288, "absorption_edge's_rise_eV": 1.524, "optical_mass_in_electron_masses": 0.491, "unscreened_plasma_energy_eV": 2.05}, "undoped_with_rigid_bands": {"fermi_level_above_the_conduction_edge_eV": 1.286, "absorption_edge's_rise_eV": 1.52, "optical_mass_in_electron_masses": 0.491, "optical_mass_by_axis": {"across c": 0.529, "along c": 0.429}, "unscreened_plasma_energy_eV": 2.05, "states_at_the_fermi_level_per_eV_cm3": 2.3e+21}, "rigid_bands'_change_with_spin_orbit_coupling": {"fermi_level's_depth_eV": 0.0, "optical_mass_percent": 0}}, "band_at_the_fermi_surface": {"slope_over_the_undoped_band's": 0.63, "with_only_the_seven_nearest_put_down_to_the_array": 0.59, "with_the_array's_own_slowing": 0.49, "weight_kept_percent": 57, "on_the_dopant_percent": 0.7, "mostly_in_its_shell": "s", "on_the_replaced_atom_when_undoped_percent": 0.9}, "notes": ["The dopant's effect on the Fermi level's depth is uncertain. Against the uniform background it's -0.44 eV by the sampled k-points, but -0.59 eV by the two cells' own k-meshes, of a depth of 0.85 eV.", "The mass with the dopant is rough, and may change much with the cell, since the band keeps only 57% of its weight at the sampled k-points."]}, "TASK, a meta-GGA made for band gaps": {"k_mesh": "4×4×4, shifted off Γ", "spin": "It was run without spin.", "outcome": "The run's coarse k-mesh counts 0.72 free electrons for each dopant, but our finer estimate is unreliable here, so they are given no number, Fermi level or mass.", "undoped_gap_eV": 3.386, "gap_change_eV": 0.253, "conduction_edge": {"shift_eV": 0.187, "weight_kept_percent": 95, "on_the_dopant_percent": 1.3}, "valence_edge": {"shift_eV": -0.067, "weight_kept_percent": 96, "on_the_dopant_percent": 0.0}}, "LAK, a meta-GGA made for gaps and bonding": {"k_mesh": "4×4×4, shifted off Γ", "spin": "It was run without spin.", "outcome": "Each dopant gives 1 free electron to the host's conduction band, or 1.5×10²¹ cm⁻³.", "undoped_gap_eV": 2.87, "gap_change_eV": 0.272, "conduction_edge": {"shift_eV": 0.205, "weight_kept_percent": 95, "on_the_dopant_percent": 1.4}, "valence_edge": {"shift_eV": -0.067, "weight_kept_percent": 95, "on_the_dopant_percent": 0.0}, "free_electrons": {"with_the_dopant": {"fermi_level_above_the_conduction_edge_eV": 0.814, "fermi_level_above_the_valence_edge_eV": 3.957, "absorption_edge's_rise_eV": 1.323, "optical_mass_in_electron_masses": 0.827, "unscreened_plasma_energy_eV": 1.58}, "undoped_in_a_uniform_background": {"gap_change_eV": 0.005, "fermi_level_above_the_conduction_edge_eV": 1.265, "absorption_edge's_rise_eV": 1.506, "optical_mass_in_electron_masses": 0.489, "unscreened_plasma_energy_eV": 2.05}, "undoped_with_rigid_bands": {"fermi_level_above_the_conduction_edge_eV": 1.263, "absorption_edge's_rise_eV": 1.499, "optical_mass_in_electron_masses": 0.489, "optical_mass_by_axis": {"across c": 0.527, "along c": 0.429}, "unscreened_plasma_energy_eV": 2.05, "states_at_the_fermi_level_per_eV_cm3": 2.3e+21}}, "band_at_the_fermi_surface": {"slope_over_the_undoped_band's": 0.59, "with_only_the_seven_nearest_put_down_to_the_array": 0.54, "with_the_array's_own_slowing": 0.45, "weight_kept_percent": 52, "on_the_dopant_percent": 0.8, "mostly_in_its_shell": "p", "on_the_replaced_atom_when_undoped_percent": 0.9}, "notes": ["The dopant's effect on the Fermi level's depth is uncertain. Against the uniform background it's -0.45 eV by the sampled k-points, but -0.61 eV by the two cells' own k-meshes, of a depth of 0.81 eV.", "The mass with the dopant is rough, and may change much with the cell, since the band keeps only 52% of its weight at the sampled k-points."]}, "agreement": "The methods that give one agree on the number of free carriers. At the undoped lattice the gap widens in HSE06, r²SCAN, TASK and LAK. Against the rigid bands', the optical mass rises in HSE06, r²SCAN and LAK."}, "repeat_in_a_second_code": {"method": "This case was drawn to be run in PBEsol in both VASP and Quantum ESPRESSO 7.5 (PseudoDojo's norm-conserving potentials, at 90 Ry), on the same structure and k-points. That tests the programs and potentials, and not the functional or our unfolding, since both take VASP's weights. Nor are these strains predictions, as the atoms aren't at rest in PBEsol.", "gap_change_eV": {"VASP": 0.311, "Quantum ESPRESSO": 0.308, "difference_percent": -1}, "conduction_band's_slope_over_the_undoped_one's": {"VASP": 0.663, "Quantum ESPRESSO": 0.666, "difference_percent": 0}, "linear_strain_over_the_dopants'_density_ang3": {"VASP": 2.3, "Quantum ESPRESSO": 2.28, "difference_percent": -1}}, "run_times": ["PBEsol bands of the doped cell in Quantum ESPRESSO (72 atoms): 823 s on 32 vCPUs (AMD EPYC).", "PBEsol bands of the undoped cell in Quantum ESPRESSO (72 atoms): 641 s on 32 vCPUs (AMD EPYC)."]}